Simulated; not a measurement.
{"formula": "GaS", "space_group": "R-3m", "property": "phonon spectrum", "method": {"name": "harmonic phonons by finite displacements in r²SCAN+rVV10", "program": "The DFT code for the forces and phonopy 4.13 for the interpolation, with our own scripts for the force constants and sums", "known_error": "In our tests of r²SCAN on insulators without moments, the highest optical frequency at Γ, without any longitudinal shift, was typically 1.3% from the measured one (91 crystals) and the entropy at 298 K 1.2% (62), with nine in ten within about 6 and 4%, but one soft polar mode was 30% too low."}, "notes": ["The force constants are from frozen waves at 8 distinct wavevectors, on a superlattice that is at least 14 Å across.", "The LO–TO splitting is from Born charges and ε∞ found by perturbation theory with r²SCAN.", "The sums over the modes are given whether or not the crystal survives to each temperature, and leave out anharmonicity and thermal expansion.", "An instability between the calculated wavevectors could be missed, as could a weak one to a uniform strain.", "The Debye temperature is that of a Debye spectrum with the same mean frequency, and can lie far from the usual one, which rests on the sound waves.", "The dispersion's lines are in the reciprocal axes of the conventional cell, and run from Γ up to the wave that doubles the primitive cell. A point with * is interpolated, which is least sure for the lowest branches, and can make a real mode imaginary. At ζ = 0 the longitudinal modes have their shift for that direction.", "Wavevectors q are in the reciprocal axes of the conventional cell.", "The remaining notes are on the crystal's structure and ground state.", "A real form can lie above another if it is made at high pressure or temperature. DFT can also misrank two forms, as r²SCAN puts rutile above anatase, and hcp Co above bcc.", "The gap in r²SCAN+rVV10 is typically 20 to 30% too narrow, by our tests."], "structure": {"cell": {"a": 3.588, "c": 23.256}, "sites": [["Ga", "6c", 0, 0, 0.0523], ["S", "6c", 0, 0, 0.2351]], "relaxed_in": "r²SCAN+rVV10", "starting_structure": "a calculated one from the Materials Project"}, "values": {"has_imaginary_modes": false, "highest_frequency_cm-1": 379, "optical_frequencies_at_gamma_cm-1": [76, 76, 188, 290, 290, 293, 293, 321, 366], "frequencies_at_zone_boundary_cm-1": {"q = (0, 0, 3/2)": [24, 24, 44, 73, 73, 180, 289, 289, 294, 294, 339, 364], "q = (0, 1/2, 1)": [77, 89, 106, 117, 175, 229, 294, 301, 303, 315, 338, 379], "q = (1/2, 0, 1/2)": [78, 87, 104, 118, 179, 225, 297, 298, 309, 310, 340, 377]}, "dispersion_cm-1": {"(ζ, 0, 0)": {"ζ = 0": [0, 0, 0, 76, 76, 188, 290, 290, 293, 321, 360, 366], "ζ = 3/8*": [78, 84, 107, 116, 169, 213, 294, 295, 297, 322, 344, 375], "ζ = 3/4": [61, 72, 103, 104, 151, 191, 285, 292, 297, 332, 346, 365], "ζ = 9/8*": [43, 46, 73, 85, 107, 181, 289, 290, 295, 322, 345, 359], "ζ = 3/2": [77, 89, 106, 117, 175, 229, 294, 301, 303, 315, 338, 379]}, "(ζ, ζ, 0)": {"ζ = 0": [0, 0, 0, 76, 76, 188, 290, 290, 293, 321, 360, 366], "ζ = 1/6*": [64, 92, 106, 122, 148, 194, 283, 300, 300, 338, 339, 365], "ζ = 1/4": [86, 106, 111, 145, 162, 212, 292, 308, 309, 329, 338, 366], "ζ = 1/3*": [94, 112, 113, 157, 158, 221, 297, 297, 312, 337, 341, 362], "ζ = 1/2": [77, 89, 106, 117, 175, 229, 294, 301, 303, 315, 338, 379]}, "(0, 0, ζ)": {"ζ = 0": [0, 0, 0, 76, 76, 188, 290, 290, 293, 293, 336, 366], "ζ = 3/8*": [9, 9, 16, 75, 75, 187, 289, 289, 293, 293, 337, 366], "ζ = 3/4*": [16, 16, 30, 74, 74, 185, 289, 289, 294, 294, 338, 365], "ζ = 9/8*": [22, 22, 40, 73, 73, 182, 289, 289, 294, 294, 339, 364], "ζ = 3/2": [24, 24, 44, 73, 73, 180, 289, 289, 294, 294, 339, 364]}}, "density_of_states": {"bin_width_cm-1": 20, "percent_of_modes": [0, 1, 2, 6, 8, 12, 4, 3, 5, 3, 4, 2, 0, 0, 16, 11, 9, 7, 8]}, "mean_frequency_cm-1": 222, "mean_frequency_by_element_cm-1": {"Ga": 177, "S": 268}, "debye_temperature_of_the_mean_frequency_K": 426, "widest_gap_cm-1": 53, "branch_groups": [{"branches": 6, "range_cm-1": [0, 229], "kinetic_energy_percent": {"Ga": 72, "S": 28}}, {"branches": 6, "range_cm-1": [282, 379], "kinetic_energy_percent": {"S": 72, "Ga": 28}}], "zero_point_energy_meV_per_atom": 41.3, "vibrational_free_energy_meV_per_atom": {"50 K": 41, "100 K": 38, "200 K": 23, "298 K": -2, "600 K": -119, "1000 K": -334}, "vibrational_entropy_J_per_K_mol_atoms": {"50 K": 2.8, "100 K": 8.8, "200 K": 20.0, "298 K": 28.5, "600 K": 44.9, "1000 K": 57.4}, "isochoric_heat_capacity_J_per_K_mol_atoms": {"50 K": 5.5, "100 K": 12.3, "200 K": 19.7, "298 K": 22.3, "600 K": 24.2, "1000 K": 24.7}, "isochoric_specific_heat_at_298_K_J_per_g_K": 0.438, "mean_on_site_force_constant_N_per_m": {"Ga": 170, "S": 151}, "rms_displacement_along_one_axis_at_298_K_Å": {"Ga": 0.1, "S": 0.099}, "rms_displacement_along_one_axis_at_0_K_Å": {"Ga": 0.044, "S": 0.051}, "rms_displacement_by_axis_at_298_K_Å": {"Ga": {"c": 0.11, "perpendicular to c": 0.095}, "S": {"c": 0.114, "perpendicular to c": 0.09}}}, "measured": ["Measured on GaS (hexagonal, P63/mmc): Debye temperature 215 K.", "Measured on GaS (P63/mmc): heat capacity 10.998 cal/(mol K) (298 K).", "Measured on GaS (P63/mmc): heat capacity 10.998 cal/(mol K), or 23.008 J/(K·mol of atoms) (298 K).", "Measured on GaS (P63/mmc): heat capacity 46 J/(mol K) (298.15 K).", "Measured on GaS (3R rhombohedral R-3m): highest zone-centre phonon 362 cm⁻¹ (film, Raman).", "Measured on GaS (P63/mmc): standard entropy 57.1 J/(mol K) (298 K, low-temperature calorimetry).", "Measured on GaS (P63/mmc): standard entropy 13.8 cal/(mol K) (298 K).", "Measured on GaS (P63/mmc): standard entropy 57.74 J/(mol K) (298 K)."], "ground_state": {"method": "r²SCAN+rVV10", "program": "dft", "energy_above_hull_meV_per_atom": 6, "magnetic_order": "none"}, "notes_on_the_results": {"notes": ["The optical frequencies at Γ are without the shift of the longitudinal modes, which takes none above the highest.", "The zone's boundary is listed only where a wave doubles the cell. The softest mode there has 69% of its kinetic energy on Ga and 31% on S, and moves the atoms mostly perpendicular to c.", "The remaining notes are on the crystal's structure and ground state.", "The crystal lies 6 meV per atom above another structure of this formula, a measured one (COD 9008966) in space group P6_3/mmc."]}, "run_times": {"this_property": ["r²SCAN+rVV10 single point, 5 runs (4 atoms, 512 k-points): 6 to 18 s each on 4 vCPUs (AMD EPYC), summing to 63 s.", "r²SCAN+rVV10 single point, 24 runs: from 7 s (8 atoms, 256 k-points) to 20 s (16 atoms, 128 k-points) on 16 vCPUs (AMD EPYC), summing to 5.7 min.", "r²SCAN DFPT permittivity and Born charges with their ground state (4 atoms, 242 k-points, 512-point k-mesh for the density and further k-points of its own for the field's response): 40 s on 4 vCPUs (AMD EPYC).", "phonopy, phonon spectrum and thermal properties from given force constants (4 atoms): 2 s on 4 vCPUs (Intel Xeon).", "phonopy, phonon density of states from given force constants (4 atoms): 3 s on 4 vCPUs (Intel Xeon).", "phonopy, phonon dispersion from given force constants (4 atoms): 1 s on 4 vCPUs (Intel Xeon).", "Together these used 98 vCPU-minutes."]}}